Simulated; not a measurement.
{"subject": "A step of wet etching: the Si–H bond of Si(GeH₃)₂(OH)–H, attacked in water by peracetic acid, as an oxidant, with 3 further water molecules", "context": "The cluster is a free molecule that stands for one site of SiGe, with no lattice to hold it. The etchant is met in mixtures of HF, H₂O₂ and acetic acid. Clusters and etchants are crossed systematically, so this needn't be a workable etch, and one step's rate isn't a film's etch rate.", "cluster_smiles": "O[Si:1]([GeH3])([GeH3])[H:2]", "etchant_smiles": "[OH:3][O:4]C(C)=O", "numbered_atoms": "1 is the centre, 2 leaves it, and 3 or an atom like it attacks, and parts from 4. Protons on N, O, S and halogens are free to move, so the names are of the starting forms.", "total_charge": 0, "method": {"search": "A learned potential (OrbMol-v2), with a correction for the solvent that we fitted to DFT, searched at random for the complexes, intermediates and saddles, with protons passing directly or by way of the other molecules. It kept only paths on which the named etchant breaks the named bond, though a water may bind the centre too, and which leave the cluster's other bonds whole. So an attack by another of the molecules, on another bond or on a capping group may be faster. Most of that search ran on a quicker network that we taught to copy the potential, which then refined the lowest. All structures are closed shells, so no path by way of radicals, or of the solid's own electrons and holes, was searched.", "structures_and_vibrations": "B3LYP-D4 in PySCF, in a C-PCM continuum of water with SMD's radii (but at least 2 Å for metals), then converged the lowest candidates, followed each saddle downhill to both its ends by relaxations in short steps, and gave the vibrations, by differences of its forces. Its basis is def2-SVP on H to F, and def2-TZVP on heavier atoms without the main groups' f functions, with diffuse functions on N, chalcogens and halogens. Every structure, vibration and energy here is from DFT or beyond. ", "energies": "Final energies are single points by PySCF, in the def2-TZVPD basis with density fitting, in SMD's continuum of water at 25 °C, with SMD18's radii for Br and I and at least 2 Å for each metal. Elements past Kr have def2's scalar-relativistic core potentials, and there is no other relativity, no spin–orbit coupling and no counterpoise correction. The second continuum is C-PCM, with 1.2 times the van der Waals radii (1.32 Å for H, and at least 2.4 Å for metals) and no surface tensions. The values in a vacuum are on the same structures. There most ions with two or more negative charges don't bind their last electrons, which only the basis holds in. CCSD(T) is a composite estimate of its basis limit in a vacuum, with ωB97M-V's solvation energy added: Hartree–Fock in quadruple zeta, MP2's correlation extrapolated from triple and quadruple zeta (both by PySCF), and Psi4's DLPNO-CCSD(T) less its local MP2 in triple zeta, with its normal cut-offs, but for a tight one on pairs and looser ones on triples. The bases are jun-cc-pV(n+d)Z for H, B to F and Al to Cl, cc-pwCVnZ for the d block, and aug-cc-pwCVnZ less its highest diffuse shell for the heavier p block, with core potentials from Cu on. The d block's outer cores and the heavier p block's d shells are correlated, and other cores are frozen. On 14 small reactions of ours, the local approximation was 0.014 eV (0.6% of their mean size) from canonical CCSD(T) on average, and at most 0.04 eV (3%), and bound every complex a little too weakly.", "charges_and_bond_orders": "Charges, Wiberg's bond orders (both in intrinsic atomic orbitals) and frontier levels are ωB97M-V's in SMD. Atoms are numbered by their lines in that point's own structure, and angles are in degrees.", "free_energies": "A free energy adds to each method's energy the zero-point and thermal terms of a rigid rotor and harmonic oscillator, with Grimme's free-rotor entropy for soft modes, at 1 mol/L. Each state is the lowest arrangement that was found for it, with no symmetry number or entropy of conformers, so values are for one bond. Changes of conformer and of hydrogen bonds, the moves of protons away from an intermediate's centre or within the reactants' and products' complexes, and a metal's uptake of water are all taken to be fast.", "barriers_and_rates": "The barrier is the largest rise in free energy along the path, from the separate reactants, their complex, or any intermediate that is reached before that rise's top. B3LYP-D4, with estimated thermal terms, judges which minima off the path are so reached. But where such a minimum seemed deep enough to raise the barrier, and its way in lay within about 30 kJ/mol of that top, ωB97M-V at 25 °C settles it for all methods. Every method's barrier is along the path that is lowest by ωB97M-V, which needn't be its own lowest. Rates are Eyring's, with no tunnelling or recrossing. The continuum is that of pure water at 25 °C at every temperature, which is a rough stand-in for a hot or concentrated bath, and its own entropy is counted in the energy. Bringing molecules together costs a gas's entropy here, so a barrier from the separate reactants probably grows too fast with temperature, by roughly 15 kJ/mol in 100 K, and these rates give no reliable activation energy."}, "known_errors": "These calculations missed their check against measurements, in every method. On 31 measured rates of molecules in water, ωB97M-V's barriers are 13 kJ/mol (17%) off on average, which is over a hundredfold in rate. It orders 49 of 53 clearly different pairs of molecules' rates rightly, but its differences are about as far off as the measured ones are large. Against 19 etch rates of Si, Ge and their compounds, each taken as one site's barrier, it's 27 kJ/mol (30%) off, and orders only 16 of 21 clear pairs rightly, so it doesn't predict selectivities. Its 22 activation energies are 30 kJ/mol (51%) too low on average. No molecule tested an oxidation, fluoride's attack on Si, or any bond of Si or Ge but Si–O, and nothing tested HfO₂, ZrO₂, a low-k film or any III–V compound but AlN. For Si–Si and Si–H bonds, ωB97M-V's barriers are 4 kJ/mol (5%) off on average against five etch rates of silicon, in baths with no oxidant. In our oxidations by peroxides, ωB97M-V is on average 14 kJ/mol (about 12% of the barrier) above CCSD(T) at 100 highest saddles whose O–O is over 1.7 Å, by up to 49, but on average level with it at 292 shorter ones. So a barrier with a long O–O is probably too high, and its choice between two mechanisms with unlike O–O lengths is unreliable. The products' complex is the lowest oxidised form that was found, which may lie further steps beyond the last saddle. In our own tests, three new searches in place of the one, with an earlier and less thorough way of following them up, moved 102 barriers by 4 kJ/mol (6%) on average, 13 of them by over 10, and by at most 26. Converging and vibrating the structures again in a triple-zeta basis on every atom moved 21 smaller cases' barriers by 1.2 kJ/mol (1.4%) on average, and by at most 4. The forces leave out the grid's response. Adding it, on a finer grid, moved 34 structures' free energies by 0.3 kJ/mol on average (0.4% of a typical barrier), and by at most 3.", "separate_reactants": {"about": "The zero of every level is the cluster alone at 1 mol/L, and the etchant together with its waters at 1 mol/L, each in the continuum.", "cluster": {"centre": "Si2", "centre's_charge": 0.78, "centre's_neighbours": [{"atoms": "Si2–H6", "group": "H, which leaves", "length_ang": 1.485, "bond_order": 0.93, "charge": -0.14}, {"atoms": "Si2–O1", "group": "OH", "length_ang": 1.675, "bond_order": 0.74, "charge": -0.91, "hydrogen_bonds_accepted": 0, "angle_from_the_leaving_atom": 104}, {"atoms": "Si2–Ge3", "group": "GeH₃", "length_ang": 2.397, "bond_order": 0.95, "charge": 0.18, "angle_from_the_leaving_atom": 110}, {"atoms": "Si2–Ge4", "group": "GeH₃", "length_ang": 2.397, "bond_order": 0.95, "charge": 0.18, "angle_from_the_leaving_atom": 110}], "highest_filled_eV": -9.087, "lowest_empty_eV": 0.9}, "etchant_with_its_waters": {"molecules": "C₂H₄O₃ + 3 H₂O", "highest_filled_eV": -11.032}}, "mechanism": "oxidation in several steps", "lowest_path_found": [{"point": "the reactants' complex", "molecules": "C₂H₄O₃ + Ge₂SiH₈O + 3 H₂O", "free_energy_at_25_C_kJ_per_mol": {"ωB97M-V": 20.6, "PBE0-D3(BJ)": 17.8, "r²SCAN-D4": 19.7, "LC-ωPBE-D3(BJ)": 18.4, "ωB97M-V in C-PCM": 32.6}, "energy_without_thermal_terms_by_ωB97M-V_kJ_per_mol": -39.7, "centre": "Si2", "centre's_charge": 0.76, "centre's_neighbours": [{"atoms": "Si2–H5", "group": "H, which leaves", "length_ang": 1.493, "bond_order": 0.9, "charge": -0.16}, {"atoms": "Si2–O1", "group": "OH", "length_ang": 1.67, "bond_order": 0.75, "charge": -0.89, "hydrogen_bonds_accepted": 1, "angle_from_the_leaving_atom": 109}, {"atoms": "Si2–Ge3", "group": "GeH₃", "length_ang": 2.397, "bond_order": 0.96, "charge": 0.18, "angle_from_the_leaving_atom": 107}, {"atoms": "Si2–Ge4", "group": "GeH₃", "length_ang": 2.395, "bond_order": 0.97, "charge": 0.2, "angle_from_the_leaving_atom": 107}]}, {"point": "saddle 1", "what": "Between the two ends of its descents, Si2–O6 forms, H21 moves from O6 to O13 and H26 moves from O13 to O12.", "unstable_mode_per_cm": "557i", "that_mode_mostly_changes": ["O13–H26", "O12–H26"], "free_energy_at_25_C_kJ_per_mol": {"ωB97M-V": 68.3, "PBE0-D3(BJ)": 66.2, "r²SCAN-D4": 57.5, "LC-ωPBE-D3(BJ)": 66.7, "ωB97M-V in C-PCM": 80.3}, "energy_without_thermal_terms_by_ωB97M-V_kJ_per_mol": 12.2, "centre": "Si2", "centre's_charge": 0.78, "centre's_neighbours": [{"atoms": "Si2–H5", "group": "H, which leaves", "length_ang": 1.487, "bond_order": 0.88, "charge": -0.17}, {"atoms": "Si2–O1", "group": "OH", "length_ang": 1.779, "bond_order": 0.55, "charge": -0.91, "hydrogen_bonds_accepted": 1, "angle_from_the_leaving_atom": 90}, {"atoms": "Si2–Ge3", "group": "GeH₃", "length_ang": 2.398, "bond_order": 0.94, "charge": 0.18, "angle_from_the_leaving_atom": 119}, {"atoms": "Si2–Ge4", "group": "GeH₃", "length_ang": 2.415, "bond_order": 0.92, "charge": 0.14, "angle_from_the_leaving_atom": 124}, {"atoms": "Si2–O6", "group": "O(O)", "length_ang": 2.012, "bond_order": 0.35, "charge": -0.51, "hydrogen_bonds_accepted": 1, "angle_from_the_leaving_atom": 76}], "other_changing_bonds": [{"atoms": "O6–H21", "length_ang": 1.568, "bond_order": 0.17}, {"atoms": "O12–H26", "length_ang": 1.196, "bond_order": 0.43}, {"atoms": "O13–H21", "length_ang": 1.022, "bond_order": 0.67}, {"atoms": "O13–H26", "length_ang": 1.224, "bond_order": 0.41}]}, {"point": "intermediate 1", "what": "an adduct", "molecules": "Ge₂SiC₂H₁₁O₄⁻ + H₃O⁺ + 2 H₂O", "free_energy_at_25_C_kJ_per_mol": {"ωB97M-V": 65.4, "PBE0-D3(BJ)": 62.1, "r²SCAN-D4": 52.7, "LC-ωPBE-D3(BJ)": 67.7, "ωB97M-V in C-PCM": 73.8}, "energy_without_thermal_terms_by_ωB97M-V_kJ_per_mol": 8.3, "centre": "Si2", "centre's_charge": 0.81, "centre's_neighbours": [{"atoms": "Si2–H5", "group": "H, which leaves", "length_ang": 1.486, "bond_order": 0.89, "charge": -0.18}, {"atoms": "Si2–O1", "group": "OH", "length_ang": 1.808, "bond_order": 0.51, "charge": -0.89, "hydrogen_bonds_accepted": 1, "angle_from_the_leaving_atom": 89}, {"atoms": "Si2–Ge3", "group": "GeH₃", "length_ang": 2.402, "bond_order": 0.93, "charge": 0.16, "angle_from_the_leaving_atom": 117}, {"atoms": "Si2–Ge4", "group": "GeH₃", "length_ang": 2.427, "bond_order": 0.88, "charge": 0.16, "angle_from_the_leaving_atom": 127}, {"atoms": "Si2–O6", "group": "O(O)", "length_ang": 1.897, "bond_order": 0.43, "charge": -0.55, "hydrogen_bonds_accepted": 0, "angle_from_the_leaving_atom": 89}], "imaginary_modes_counted_as_real_per_cm": ["59i"]}, {"point": "saddle 2", "what": "Between the two ends of its descents, H27 moves from O11 to O1 and H28 moves from O12 to O11.", "unstable_mode_per_cm": "529i", "that_mode_mostly_changes": ["O11–H28", "O12–H28"], "free_energy_at_25_C_kJ_per_mol": {"ωB97M-V": 68.2, "PBE0-D3(BJ)": 65.9, "r²SCAN-D4": 57.1, "LC-ωPBE-D3(BJ)": 66.6, "ωB97M-V in C-PCM": 79.9}, "energy_without_thermal_terms_by_ωB97M-V_kJ_per_mol": 11.0, "centre": "Si2", "centre's_charge": 0.79, "centre's_neighbours": [{"atoms": "Si2–H5", "group": "H, which leaves", "length_ang": 1.489, "bond_order": 0.87, "charge": -0.17}, {"atoms": "Si2–O1", "group": "OH", "length_ang": 1.809, "bond_order": 0.51, "charge": -0.89, "hydrogen_bonds_accepted": 1, "angle_from_the_leaving_atom": 88}, {"atoms": "Si2–Ge3", "group": "GeH₃", "length_ang": 2.399, "bond_order": 0.94, "charge": 0.18, "angle_from_the_leaving_atom": 120}, {"atoms": "Si2–Ge4", "group": "GeH₃", "length_ang": 2.417, "bond_order": 0.92, "charge": 0.14, "angle_from_the_leaving_atom": 125}, {"atoms": "Si2–O6", "group": "O(O)", "length_ang": 1.945, "bond_order": 0.4, "charge": -0.52, "hydrogen_bonds_accepted": 1, "angle_from_the_leaving_atom": 77}], "other_changing_bonds": [{"atoms": "O1–H27", "length_ang": 1.554, "bond_order": 0.18}, {"atoms": "O11–H27", "length_ang": 1.026, "bond_order": 0.66}, {"atoms": "O11–H28", "length_ang": 1.244, "bond_order": 0.39}, {"atoms": "O12–H28", "length_ang": 1.178, "bond_order": 0.45}]}, {"point": "intermediate 2", "what": "an adduct", "molecules": "Ge₂SiC₂H₁₂O₄ + 3 H₂O", "free_energy_at_25_C_kJ_per_mol": {"ωB97M-V": 31.5, "PBE0-D3(BJ)": 38.0, "r²SCAN-D4": 34.1, "LC-ωPBE-D3(BJ)": 35.7, "ωB97M-V in C-PCM": 32.7}, "energy_without_thermal_terms_by_ωB97M-V_kJ_per_mol": -24.1, "centre": "Si2", "centre's_charge": 0.69, "centre's_neighbours": [{"atoms": "Si2–H5", "group": "H, which leaves", "length_ang": 1.478, "bond_order": 0.92, "charge": -0.14}, {"atoms": "Si2–O1", "group": "OH₂", "length_ang": 2.428, "bond_order": 0.16, "charge": -0.76, "hydrogen_bonds_accepted": 0, "angle_from_the_leaving_atom": 76}, {"atoms": "Si2–Ge3", "group": "GeH₃", "length_ang": 2.388, "bond_order": 0.96, "charge": 0.22, "angle_from_the_leaving_atom": 115}, {"atoms": "Si2–Ge4", "group": "GeH₃", "length_ang": 2.39, "bond_order": 0.96, "charge": 0.22, "angle_from_the_leaving_atom": 119}, {"atoms": "Si2–O6", "group": "O(O)", "length_ang": 1.767, "bond_order": 0.57, "charge": -0.53, "hydrogen_bonds_accepted": 0, "angle_from_the_leaving_atom": 101}]}, {"point": "saddle 3", "what": "Between the two ends of its descents, H5–O6 forms, Si2–H5 breaks, O6–O7 breaks, H14 moves from O1 to O13, H29 moves from O12 to O10 and H30 moves from O13 to O12.", "unstable_mode_per_cm": "591i", "that_mode_mostly_changes": ["H5–O6", "O6–O7"], "free_energy_at_25_C_kJ_per_mol": {"ωB97M-V": 101.7, "PBE0-D3(BJ)": 84.4, "r²SCAN-D4": 54.6, "LC-ωPBE-D3(BJ)": 117.1, "ωB97M-V in C-PCM": 114.5}, "energy_without_thermal_terms_by_ωB97M-V_kJ_per_mol": 48.0, "centre": "Si2", "centre's_charge": 0.87, "centre's_neighbours": [{"atoms": "Si2–H5", "group": "H, which leaves", "length_ang": 1.587, "bond_order": 0.59, "charge": -0.15}, {"atoms": "Si2–O1", "group": "OH₂", "length_ang": 1.843, "bond_order": 0.45, "charge": -0.72, "hydrogen_bonds_accepted": 0, "angle_from_the_leaving_atom": 162}, {"atoms": "Si2–Ge3", "group": "GeH₃", "length_ang": 2.398, "bond_order": 0.92, "charge": 0.17, "angle_from_the_leaving_atom": 96}, {"atoms": "Si2–Ge4", "group": "GeH₃", "length_ang": 2.399, "bond_order": 0.92, "charge": 0.17, "angle_from_the_leaving_atom": 94}, {"atoms": "Si2–O6", "group": "O(O)", "length_ang": 1.714, "bond_order": 0.66, "charge": -0.54, "hydrogen_bonds_accepted": 0, "angle_from_the_leaving_atom": 65}], "other_changing_bonds": [{"atoms": "O1–H14", "length_ang": 1.032, "bond_order": 0.64}, {"atoms": "H5–O6", "length_ang": 1.777, "bond_order": 0.18}, {"atoms": "O6–O7", "length_ang": 1.669, "bond_order": 0.69}, {"atoms": "O13–H14", "length_ang": 1.522, "bond_order": 0.19}]}, {"point": "the products' complex", "molecules": "Ge₂SiH₈O₂ + C₂H₄O₂ + 3 H₂O", "free_energy_at_25_C_kJ_per_mol": {"ωB97M-V": -424.9, "PBE0-D3(BJ)": -421.4, "r²SCAN-D4": -417.9, "LC-ωPBE-D3(BJ)": -428.4, "ωB97M-V in C-PCM": -422.9}, "energy_without_thermal_terms_by_ωB97M-V_kJ_per_mol": -486.6, "centre": "Si2", "centre's_charge": 1.1, "centre's_neighbours": [{"atoms": "Si2–H5", "group": "H(O), which leaves", "length_ang": 2.887, "bond_order": 0, "charge": 0.39}, {"atoms": "Si2–O1", "group": "OH", "length_ang": 1.661, "bond_order": 0.76, "charge": -0.9, "hydrogen_bonds_accepted": 1}, {"atoms": "Si2–Ge3", "group": "GeH₃", "length_ang": 2.393, "bond_order": 0.93, "charge": 0.18}, {"atoms": "Si2–Ge4", "group": "GeH₃", "length_ang": 2.395, "bond_order": 0.93, "charge": 0.18}, {"atoms": "Si2–O6", "group": "OH", "length_ang": 1.666, "bond_order": 0.74, "charge": -0.88, "hydrogen_bonds_accepted": 0}]}], "barrier": {"at_25_C_kJ_per_mol": {"ωB97M-V": 101.7, "PBE0-D3(BJ)": 84.4, "r²SCAN-D4": 57.5, "LC-ωPBE-D3(BJ)": 117.1, "ωB97M-V in C-PCM": 114.5}, "range_over_the_methods_kJ_per_mol": 59.6, "that_range_as_percent_of_ωB97M-V's_barrier": 59, "by_ωB97M-V_it_runs": "from the separate reactants to saddle 3", "its_parts_by_ωB97M-V_kJ_per_mol": {"energy_in_a_vacuum": 71.1, "the_continuum": -23.1, "zero_point_energy": -0.5, "thermal_enthalpy": 1.0, "minus_T_times_entropy": 53.1}, "the_same_rise_by_the_structures'_B3LYP-D4_kJ_per_mol": 83.5}, "rates": [{"celsius": 25, "barrier_by_ωB97M-V_kJ_per_mol": 101.7, "log10_of_the_rate_per_second_with_1_mol_per_L_of_etchant": {"ωB97M-V": -5.0, "PBE0-D3(BJ)": -2.0, "r²SCAN-D4": 2.7, "LC-ωPBE-D3(BJ)": -7.7, "ωB97M-V in C-PCM": -7.3}, "log10_of_the_dilute_rate_constant_from_the_separate_reactants_by_ωB97M-V_L_per_mol_s": -5.0}, {"celsius": 80, "barrier_by_ωB97M-V_kJ_per_mol": 112.0, "log10_of_the_rate_per_second_with_1_mol_per_L_of_etchant": {"ωB97M-V": -3.7, "PBE0-D3(BJ)": -1.1, "r²SCAN-D4": 2.7, "LC-ωPBE-D3(BJ)": -6.0, "ωB97M-V in C-PCM": -5.6}}], "another_path": {"mechanism": "oxidation in one step", "points": ["the reactants' complex", {"point": "saddle 4", "what": "Between the two ends of its descents, Si2–O6 forms, H5–O6 forms, Si2–H5 breaks, O6–O7 breaks and H21 moves from O6 to O13.", "unstable_mode_per_cm": "804i", "that_mode_mostly_changes": ["H5–O6", "Si2–H5"], "free_energy_at_25_C_kJ_per_mol": {"ωB97M-V": 128.0, "PBE0-D3(BJ)": 96.5, "r²SCAN-D4": 62.0, "LC-ωPBE-D3(BJ)": 146.9, "ωB97M-V in C-PCM": 131.5}, "energy_without_thermal_terms_by_ωB97M-V_kJ_per_mol": 81.1, "centre": "Si2", "centre's_charge": 0.79, "centre's_neighbours": [{"atoms": "Si2–H5", "group": "H, which leaves", "length_ang": 1.582, "bond_order": 0.62, "charge": -0.06}, {"atoms": "Si2–O1", "group": "OH", "length_ang": 1.654, "bond_order": 0.79, "charge": -0.89, "hydrogen_bonds_accepted": 1, "angle_from_the_leaving_atom": 107}, {"atoms": "Si2–Ge3", "group": "GeH₃", "length_ang": 2.392, "bond_order": 0.96, "charge": 0.23, "angle_from_the_leaving_atom": 107}, {"atoms": "Si2–Ge4", "group": "GeH₃", "length_ang": 2.399, "bond_order": 0.94, "charge": 0.22, "angle_from_the_leaving_atom": 102}, {"atoms": "Si2–O6", "group": "OH(O)", "length_ang": 2.902, "bond_order": 0.09, "charge": -0.43, "hydrogen_bonds_accepted": 0, "angle_from_the_leaving_atom": 15}], "other_changing_bonds": [{"atoms": "H5–O6", "length_ang": 1.431, "bond_order": 0.26}, {"atoms": "O6–O7", "length_ang": 1.745, "bond_order": 0.62}]}, "the products' complex"], "barrier_at_25_C_kJ_per_mol": {"ωB97M-V": 128.0, "PBE0-D3(BJ)": 96.5, "r²SCAN-D4": 62.0, "LC-ωPBE-D3(BJ)": 146.9, "ωB97M-V in C-PCM": 131.5}}, "net_reaction": {"about": "That bond's reaction with the neutral reagent, between separate molecules in the continuum with no explicit water, each at 1 mol/L but for water, which is pure. The path's own products may differ from these, as by taking up water. Against eight measured equilibria, ωB97M-V's net reactions are 28 kJ/mol (109%) too favourable for the four in which HF replaces a borate's OH, and 6 (47%) off on average for the rest.", "smiles": "CC(=O)OO + O[SiH]([GeH3])[GeH3] >> CC(=O)O + O[Si](O)([GeH3])[GeH3]", "free_energy_at_25_C_kJ_per_mol": {"ωB97M-V": -437.0, "PBE0-D3(BJ)": -426.4, "r²SCAN-D4": -422.3, "LC-ωPBE-D3(BJ)": -438.2, "CCSD(T)": -444.6, "ωB97M-V in C-PCM": -432.6}, "energy_without_thermal_terms_by_ωB97M-V_kJ_per_mol": -444.4}, "other_saddles_or_held_points": {"about": "These are the structures' own B3LYP-D4 energies, with no thermal terms, above the reactants' complex. None is on the paths above.", "list": [{"between": ["the products' complex", "intermediate 1"], "is_a_saddle": true, "energy_kJ_per_mol": 74.2, "changing_bonds_ang": ["Si–H 1.58", "H–O 1.82", "O–O 1.62"]}]}, "starts_in_the_search": 7121, "series": ["Si–H, with OH or GeH₃ on the centre, in which what changes is the number of GeH₃ groups on the centre", "M(OH)–H with two M′H₃ groups, in which what changes is the elements M and M′", "Si(GeH₃)₂(OH)–H with each etchant"], "structures_ang": {"the separate cluster": ["O -0.888 0.195 2.021", "Si 0.234 -0.151 0.826", "Ge 0.859 1.815 -0.393", "Ge -0.575 -1.838 -0.672", "H -1.759 0.521 1.744", "H 1.406 -0.667 1.578", "H 1.937 1.473 -1.443", "H 1.424 2.909 0.540", "H -0.359 2.405 -1.136", "H -1.830 -1.343 -1.421", "H -0.950 -3.135 0.079", "H 0.502 -2.183 -1.724"], "the reactants' complex": ["O -0.300 0.247 2.218", "Si -1.066 1.447 1.346", "Ge -2.612 0.505 -0.226", "Ge 0.622 2.846 0.383", "H -1.866 2.299 2.275", "O 1.701 -1.721 -0.596", "O 0.888 -0.760 -1.274", "C 1.579 -0.015 -2.177", "C 0.637 0.883 -2.921", "O 2.773 -0.109 -2.344", "O -0.373 -3.434 0.229", "O 2.245 -0.439 1.582", "O -1.536 -2.088 2.288", "H -0.775 -0.635 2.286", "H -1.994 -0.625 -1.068", "H -3.125 1.600 -1.187", "H -3.836 -0.076 0.518", "H 0.022 3.724 -0.734", "H 1.788 2.033 -0.207", "H 1.206 3.789 1.460", "H -1.143 -2.606 1.539", "H 0.346 0.370 -3.853", "H 1.159 1.813 -3.178", "H -0.268 1.095 -2.339", "H 0.398 -2.898 -0.061", "H -0.001 -4.287 0.498", "H 2.708 0.384 1.355", "H 1.951 -1.221 0.263", "H 1.342 -0.150 1.872", "H -2.470 -1.971 2.054"], "saddle 1": ["O 2.707 -0.911 -0.176", "Si 0.949 -0.748 0.050", "Ge 0.279 -2.918 -0.720", "Ge 0.630 1.022 -1.561", "H 1.167 -0.526 1.504", "O -0.890 -0.393 0.783", "O -1.916 -0.256 -0.216", "C -2.949 -1.101 -0.044", "C -3.937 -0.957 -1.166", "O -3.040 -1.880 0.884", "O 3.559 1.380 0.979", "O 1.494 2.904 1.426", "O -0.632 1.891 1.975", "H 3.018 -1.044 -1.084", "H -1.081 -2.931 -1.455", "H 1.318 -3.509 -1.706", "H 0.155 -3.933 0.444", "H 1.977 1.692 -1.936", "H -0.317 2.158 -1.107", "H 0.046 0.486 -2.894", "H -0.778 0.991 1.513", "H -3.800 -1.815 -1.844", "H -3.789 -0.028 -1.730", "H -4.956 -1.002 -0.755", "H 2.272 2.267 1.261", "H 0.460 2.366 1.693", "H 4.014 1.149 1.803", "H 3.340 0.511 0.543", "H 1.374 3.413 0.606", "H -0.674 1.725 2.931"], "intermediate 1": ["O 2.255 -0.385 -1.091", "Si 0.451 -0.384 -0.979", "Ge 0.150 -2.218 -2.501", "Ge 0.209 1.832 -1.938", "H 0.577 -0.715 0.465", "O -1.411 -0.130 -0.719", "O -2.017 -1.330 -0.163", "C -2.354 -1.229 1.124", "C -2.978 -2.499 1.626", "O -2.184 -0.230 1.806", "O 3.211 1.401 0.560", "O 1.644 1.454 2.478", "O -0.695 2.030 1.768", "H 2.614 -0.237 -1.980", "H -1.277 -2.344 -3.091", "H 1.113 -2.098 -3.712", "H 0.475 -3.591 -1.857", "H -0.245 2.931 -0.938", "H -0.816 1.898 -3.099", "H 1.554 2.338 -2.519", "H -1.227 1.204 1.645", "H -2.367 -2.876 2.460", "H -3.051 -3.262 0.842", "H -3.979 -2.264 2.017", "H 2.317 1.460 1.639", "H 0.668 1.700 2.169", "H 2.885 0.712 -0.108", "H 3.212 2.248 0.086", "H 1.938 2.128 3.116", "H -0.670 2.456 0.895"], "saddle 2": ["O 2.631 -0.751 -0.096", "Si 0.833 -0.692 0.097", "Ge 0.379 -2.866 -0.810", "Ge 0.519 1.121 -1.471", "H 1.050 -0.526 1.560", "O -0.977 -0.469 0.773", "O -1.971 -0.357 -0.263", "C -2.969 -1.251 -0.149", "C -3.931 -1.116 -1.294", "O -3.053 -2.061 0.753", "O 3.500 1.379 1.067", "O 1.666 2.904 1.480", "O -0.675 1.925 2.048", "H 2.964 -0.841 -1.002", "H -0.985 -2.978 -1.529", "H 1.457 -3.282 -1.843", "H 0.383 -3.961 0.286", "H 1.855 1.844 -1.781", "H -0.477 2.214 -1.015", "H -0.006 0.613 -2.839", "H -0.865 1.058 1.601", "H -3.791 -0.175 -1.842", "H -4.958 -1.190 -0.911", "H -3.756 -1.961 -1.979", "H 3.899 1.116 1.912", "H 0.767 2.473 1.701", "H 3.212 0.516 0.593", "H 2.535 2.134 1.283", "H 1.530 3.432 0.675", "H -0.766 1.748 2.998"], "intermediate 2": ["O 2.466 -0.399 -1.380", "Si 0.079 -0.320 -0.939", "Ge 0.109 -2.118 -2.510", "Ge 0.279 1.903 -1.794", "H 0.666 -0.630 0.382", "O -1.627 -0.145 -0.517", "O -2.126 -1.395 0.020", "C -2.488 -1.301 1.315", "C -3.060 -2.599 1.798", "O -2.371 -0.288 1.976", "O 3.569 1.209 0.480", "O 1.619 1.576 2.342", "O -0.996 2.125 1.737", "H 2.754 -0.104 -2.257", "H -1.320 -2.491 -2.960", "H 0.913 -1.721 -3.766", "H 0.766 -3.379 -1.911", "H -1.082 2.632 -1.801", "H 0.807 1.846 -3.242", "H 1.267 2.731 -0.951", "H -1.490 1.281 1.651", "H -2.576 -2.861 2.750", "H -2.930 -3.406 1.067", "H -4.134 -2.446 1.990", "H 2.848 1.392 1.137", "H 0.690 1.795 2.079", "H 2.918 0.207 -0.731", "H 3.780 2.073 0.094", "H 1.848 2.225 3.024", "H -1.177 2.611 0.918"], "saddle 3": ["O 0.514 0.051 -1.123", "Si 1.595 -0.470 0.276", "Ge 3.603 0.406 -0.698", "Ge 1.242 -2.821 -0.052", "H 2.188 -0.640 1.738", "O 0.792 0.432 1.492", "O -0.454 1.431 1.008", "C -1.602 1.076 1.526", "C -2.735 1.964 1.067", "O -1.772 0.118 2.280", "O 0.628 2.552 -1.830", "O -2.431 -2.225 0.911", "O -1.878 -0.815 -1.342", "H -0.460 -0.283 -1.190", "H 3.832 1.872 -0.258", "H 4.827 -0.406 -0.216", "H 3.609 0.388 -2.244", "H 0.373 -3.422 1.080", "H 2.606 -3.548 0.014", "H 0.576 -3.196 -1.395", "H -2.506 -0.076 -1.319", "H -2.378 2.880 0.580", "H -3.370 2.210 1.931", "H -3.338 1.384 0.350", "H 0.530 3.112 -1.042", "H 1.514 2.756 -2.171", "H 0.536 1.028 -1.395", "H -1.739 -2.892 1.043", "H -2.198 -1.498 1.526", "H -2.102 -1.368 -0.546"], "the products' complex": ["O 1.522 -0.232 -1.393", "Si 1.291 -0.552 0.220", "Ge 3.449 -0.302 1.223", "Ge 0.251 -2.684 0.555", "H -1.347 0.241 1.084", "O 0.220 0.549 0.866", "O -2.284 -0.007 1.370", "C -3.091 -0.243 0.352", "C -4.473 -0.654 0.767", "O -2.738 -0.143 -0.821", "O 2.274 2.428 -1.786", "O -0.763 -0.436 -2.744", "O 0.962 3.075 0.531", "H 0.707 -0.309 -1.969", "H 4.005 1.116 0.972", "H 3.370 -0.523 2.748", "H 4.454 -1.320 0.645", "H -1.064 -2.798 -0.242", "H 1.192 -3.817 0.094", "H -0.068 -2.907 2.048", "H 0.463 1.522 0.806", "H -4.880 0.072 1.487", "H -5.130 -0.737 -0.106", "H -4.413 -1.627 1.281", "H 2.092 1.461 -1.736", "H 3.239 2.504 -1.754", "H -1.443 -0.294 -2.048", "H -0.889 0.292 -3.372", "H 1.590 3.364 1.211", "H 1.503 2.959 -0.291"], "saddle 4": ["O 1.501 -0.575 -1.281", "Si 1.682 -1.144 0.262", "Ge 3.590 -0.099 1.254", "Ge 1.539 -3.534 0.408", "H 0.413 -0.676 1.082", "O -0.872 -0.045 1.091", "O -2.439 0.702 1.273", "C -3.142 0.679 0.174", "C -4.526 1.267 0.358", "O -2.768 0.235 -0.913", "O 1.592 2.182 -1.494", "O -0.850 -1.199 -2.240", "O 0.239 2.336 0.867", "H 0.633 -0.813 -1.737", "H 3.484 1.432 1.133", "H 3.662 -0.493 2.741", "H 4.872 -0.576 0.543", "H 0.216 -4.025 -0.211", "H 2.718 -4.179 -0.348", "H 1.595 -3.960 1.888", "H -0.436 0.871 1.010", "H -4.666 1.708 1.352", "H -4.685 2.028 -0.420", "H -5.259 0.459 0.205", "H 1.645 1.199 -1.507", "H 2.511 2.481 -1.414", "H -1.498 -0.677 -1.708", "H -1.022 -0.956 -3.163", "H 0.731 2.369 0.005", "H -0.459 3.005 0.791"]}, "run_times": ["search by a learned potential (OrbMol-v2) plus a model of solvation (30 atoms): 621 s on 32 vCPUs (Intel Xeon).", "convergence of saddles, with the descents to their ends, by B3LYP-D4 in C-PCM water, in PySCF, 5 runs (30 atoms): 1,025 to 1,334 s each on 16 vCPUs (AMD EPYC, Intel Xeon).", "relaxation of the lowest candidates by B3LYP-D4 in C-PCM water, in PySCF, 5 runs (30 atoms): 100 to 703 s each on 16 vCPUs (AMD EPYC, Intel Xeon).", "vibrations by B3LYP-D4 in C-PCM water, in PySCF, 8 runs (30 atoms): 648 to 966 s each on 32 vCPUs (AMD EPYC).", "def2-TZVPD single points in PySCF, in four functionals in SMD water, and in ωB97M-V also in C-PCM and a vacuum, 9 runs (30 atoms): 748 to 1,507 s each on 8 vCPUs (AMD EPYC, Intel Xeon).", "search by a learned potential (OrbMol-v2) plus a model of solvation, 3 runs (12 to 18 atoms): 19 to 634 s each on 16 vCPUs (AMD EPYC, Intel Xeon).", "relaxation of the lowest candidates by B3LYP-D4 in C-PCM water, in PySCF, 5 runs (8 to 18 atoms): 30 to 246 s each on 4 vCPUs (AMD EPYC).", "vibrations by B3LYP-D4 in C-PCM water, in PySCF, 3 runs (8 to 12 atoms): 50 to 295 s each on 4 vCPUs (AMD EPYC).", "vibrations by B3LYP-D4 in C-PCM water, in PySCF, 2 runs (13 to 18 atoms): 135 to 214 s each on 16 vCPUs (AMD EPYC).", "search by a learned potential (OrbMol-v2) plus a model of solvation, 2 runs (8 to 9 atoms): 22 to 279 s each on 4 vCPUs (AMD EPYC).", "def2-TZVPD single points in PySCF, in four functionals in SMD water, and in ωB97M-V also in C-PCM and a vacuum, 5 runs (8 to 18 atoms): 44 to 325 s each on 4 vCPUs (AMD EPYC, Intel Xeon)."]}